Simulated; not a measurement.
{"formula": "TiTa2O6", "space_group": "C2/m", "property": "surface energy and work function", "of": {"face": "(1 1 -1)", "terminations": ["3 O, with TiTa2 at 0.96 Å and 3 O at 1.93 Å beneath it as cut", "3 O, with TiTa2 at 0.98 Å and 3 O at 1.97 Å beneath it as cut"]}, "method": {"name": "r²SCAN on a slab", "program": "dft"}, "notes": ["The cut breaks 9.3 Ta–O (2.00 to 2.02 Å) and 4.6 Ti–O (1.97 to 2.07 Å) bonds per nm², for the two new faces together.", "The slab's two sides differ, so its energy and stress are their means, and any pair of numbers is in the order of the terminations.", "The slab is bare and stoichiometric. A learned potential (PET-OMat) chose its cut and starting positions, from which r²SCAN relaxed it, with its middle held.", "The values leave out spin–orbit coupling.", "The remaining notes are on the crystal's structure and ground state.", "Without a U, r²SCAN can turn an insulating oxide or halide with moments into a metal.", "r²SCAN can give a metal moments that are too large, or that the real one lacks, and can choose the wrong order."], "caution": "Some of these results are doubtful; see the notes after them.", "structure": {"cell": {"a": 9.062, "b": 6.779, "c": 7.415, "beta": 114.83}, "sites": [["Ti", "2a", 0, 0, 0], ["Ti", "2c", 0, 0, 0.5], ["Ta", "4i", 0.3165, 0, 0.3187], ["Ta", "4i", 0.3308, 0, 0.8226], ["O", "4g", 0, 0.3058, 0], ["O", "4i", 0.1, 0, 0.3092], ["O", "4i", 0.2431, 0, 0.0295], ["O", "4i", 0.4353, 0, 0.6293], ["O", "8j", 0.1729, 0.2043, 0.6711]], "relaxed_in": "r²SCAN", "starting_structure": "a calculated one from the Alexandria database", "slab": {"atoms": 108, "thickness_A": 14.4, "surface_cell": {"a": 7.67, "b": 11.31, "gamma": 83.3}}}, "values": {"mean_surface_energy_J_per_m2": null, "work_function_eV": null}, "ground_state": {"method": "r²SCAN", "program": "dft", "energy_above_hull_meV_per_atom": 37, "magnetic_order": "antiferromagnetic", "kind_of_order_is_decided_in_this_method": false}, "notes_on_the_results": {"notes": ["The slab, or the cell that it's set against, may not have kept the crystal's state of spins and orbitals. So its figures are unreliable, and none is given as a value.", "In r²SCAN+U (U = 1.4 eV on Ti) the crystal is a metal. Here it's relaxed and cut without the U, which our slabs keep only for closed shells, or for magnets with a clear gap. The slab's d or f electrons may still have settled in other orbitals than the crystal's, which isn't checked directly.", "The remaining notes are on the crystal's structure and ground state.", "Another structure of this formula, one from the Materials Project in space group C2/m, which starts out like the crystal and relaxes to a lower minimum, lies 8 meV per atom below the crystal."], "on_the_method": {"known_error": "None applies, since it gives no value."}}, "run_times": {"this_property": ["The learned potential PET-OMat, first guess at the structure, which DFT may not use (36 atoms): 8 s on 4 vCPUs (Intel Xeon).", "The learned potential PET-OMat, screening and relaxations of candidate slabs, 5 runs: from 10 s (at most 96 atoms) to 14 min (at most 170 atoms, 12 faces) on 16 vCPUs (AMD EPYC), summing to 25 min.", "r²SCAN relaxation in a fixed cell, 4 runs (spin-polarised, cell with vacuum): from 9.3 min (72 atoms, 28 k-points, 9 steps) to 18 min (144 atoms, 15 k-points, 14 steps) on 16 vCPUs (AMD EPYC), summing to 48 min.", "r²SCAN single point, 7 runs (spin-polarised): from 3.0 min (36 atoms, 500 k-points) to 14 min (108 atoms, 40 k-points, cell with vacuum) on 16 vCPUs (AMD EPYC), summing to 50 min.", "Together these used 33 vCPU-hours.", "These runs were for 4 cuts of its faces together."]}}